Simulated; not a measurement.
{"formula": "Sm2SCl4", "space_group": "C2/c", "property": "band gap", "method": {"name": "HSE06, without phonons or spin–orbit coupling", "program": "our DFT code"}, "notes": ["HSE06's band edges were sought on its k-mesh, at points where the ground state's bands lie at or near their edges, and where its own levels pointed to a narrower gap. So a place that symmetry doesn't fix is usually taken from those bands, and is only rough.", "Real 4f levels can lie within the gap, and absorb light below it.", "Coordinates of k are in the reciprocal axes of the conventional cell.", "The remaining notes are on the crystal's structure and ground state.", "Sm is calculated as trivalent, with its 4f electrons held in the core, so their moment and levels are left out. Its PAW file is pslibrary's, regenerated with an added f projector that was set by agreement with VASP.", "Sm's empty 4f level may really lie below the conduction band, and narrow the gap."], "values": {"band_gap_eV": 4.59, "gap_type": "indirect", "valence_top_at": "near k = (0, 0.41, 0)", "conduction_bottom_at": "near k = (0.67, 0, 0.25)", "least_direct_gap_eV": 4.64, "least_direct_gap_at": "near k = (0.67, 0, 0.25)"}, "structure": {"cell": {"a": 15.259, "b": 6.429, "c": 7.032, "beta": 98.06}, "sites": [["Sm", "8f", 0.1073, 0.2072, 0.0778], ["S", "4e", 0, 0.9347, 0.25], ["Cl", "8f", 0.0885, 0.3952, 0.4245], ["Cl", "8f", 0.2202, 0.0804, 0.8198]], "relaxed_in": "r²SCAN", "starting_structure": "a measured one from the Crystallography Open Database"}, "ground_state": {"method": "r²SCAN", "program": "our DFT code", "energy_above_hull_meV_per_atom": 2, "band_gap_eV": 3.91, "magnetic_order_without_4f_moments": "none"}, "notes_on_the_results": {"on_the_method": {"known_error": "In our tests on crystals other than halides to which it gave 4 to 6 eV, HSE06 missed 14 measured band gaps by 0.4 eV on average, nearly always too narrow, and 28 edges of absorption by as much, either way."}}, "run_times": {"this_property": ["Our DFT code, HSE06 single point with band energies (14 atoms, 18 k-points, bands at 9 k-points): 2.7 min on 16 vCPUs (AMD EPYC)."]}}